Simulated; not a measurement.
{"formula": "ErIr3B2", "space_group": "P6/mmm", "property": "orbital make-up of the electronic states", "method": {"name": "r²SCAN, with Löwdin's projections of the states", "program": "our DFT code", "known_error": "In our tests on 61 crystals, our DFT code and VASP agreed within 0.05 eV on a centre and 1 point on a share nine times in ten, but another choice of orbitals often changes a share by 10 to 60% of itself, and typically moves a centre by 0.1 eV, or by 0.3 for an early metal's d and 0.7 for a metal's p."}, "notes": ["Our DFT code projects the states on free atoms' orbitals, made orthogonal by Löwdin's method, and our own script averages over energy, so counts and shares are approximate.", "A shell's centre is the mean energy of the middle 80% of its filled states, over all its element's atoms, and its marks are the means around their 10% and 90% points. Its count includes its share of the bonds, so a formally empty shell has one too.", "Energies are from the Fermi level, and states are counted down to −12 eV, or −17 for Er 5d and B 2p. A shell may have gaps between its marks, so its centre is a mean and needn't be a level. Weight in a distant band can pull a mark far out, and the centre too.", "Densities of states are of both spins, and are converged to about 5%, except beside narrow peaks and in dips. Those at the Fermi level are averaged over about 0.1 eV, so beside a steep edge they take in its tail.", "The rest of the states lies in shells that aren't named, such as most elements' outer s, or in no orbital, as between the atoms. Most metals' empty p shells aren't projected on, so their neighbours' counts and shares take in part of that weight.", "The d shell of Er is wide enough to take in part of the neighbours' states, so its weight in the filled states and at the Fermi level can be too high.", "These states are calculated without spin–orbit coupling, which would split Ir 5d.", "The remaining notes are on the crystal's structure and ground state.", "Er is calculated as trivalent, with its 4f electrons held in the core, so their moment and levels are left out. Its PAW file is pslibrary's, regenerated with an added f projector that was set by agreement with VASP.", "The ground state's values with spin–orbit coupling are our DFT code's without it, plus the changes that VASP finds in r²SCAN, since our DFT code can't add it with our PAW files that hold 4f electrons in the core."], "structure": {"cell": {"a": 5.422, "c": 3.119}, "sites": [["Er", "1a", 0, 0, 0], ["Ir", "3g", 0.5, 0, 0.5], ["B", "2c", "1/3", "2/3", 0]], "relaxed_in": "r²SCAN", "starting_structure": "a measured one from the Crystallography Open Database"}, "values": {"filled_shells": {"Er 5d": {"electrons_per_atom": 2.1, "centre_eV": -3.35, "lower_mark_eV": -7.6, "upper_mark_eV": -0.7}, "Ir 5d": {"electrons_per_atom": 7.8, "centre_eV": -3.77, "lower_mark_eV": -7.1, "upper_mark_eV": -1.3}, "B 2p": {"electrons_per_atom": 2.5, "centre_eV": -5.15, "lower_mark_eV": -8.0, "upper_mark_eV": -1.6}}, "states_at_the_fermi_level_per_eV_per_atom": 0.3, "mean_states_per_eV_per_atom_in_ranges_from_the_fermi_level": {"−1.5 to 0 eV": 0.46, "−0.3 to 0 eV": 0.27, "0 to 0.3 eV": 0.28, "0 to 1.5 eV": 0.3}, "shares_at_the_fermi_level_percent": {"Ir 5d": 60, "B 2p": 15, "Er 5d": 11, "the rest": 14}, "states_at_the_fermi_level_per_eV_per_atom_of_its_element": {"Er 5d": 0.19, "Ir 5d": 0.36, "B 2p": 0.14}}, "ground_state": {"method": "r²SCAN", "program": "our DFT code", "energy_above_hull_meV_per_atom": 5, "magnetic_order_without_4f_moments": "none"}, "notes_on_the_results": {"notes": ["Within 1.5 eV of the Fermi level the density of states, per eV and atom and averaged over about 0.1 eV, is highest (0.80) at −1.45 eV. Within 1.5 eV of the Fermi level it is lowest (0.26) at +1.40 eV.", "The remaining notes are on the crystal's structure and ground state.", "The crystal's relaxation began in space group C2/m with 6 atoms in the primitive cell, and ended within 0.03 Å of the higher symmetry of space group P6/mmm."]}, "run_times": {"this_property": ["Our DFT code, r²SCAN single point with density of states (6 atoms, 704 k-points, 4,116-point k-mesh for the density of states): 16 s on 16 vCPUs (AMD EPYC)."]}}